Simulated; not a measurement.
{"formula": "NaRa4B3N6", "space_group": "Im-3m", "property": "electric field gradients and quadrupole couplings", "method": {"name": "r²SCAN", "program": "dft", "known_error": "In our tests on 74 crystals, 83 quadrupole couplings of various elements lay typically 10% from the measured ones, and within 25% four times in five, though small ones can be far off."}, "notes": ["The gradients are for atoms at rest. Vzz is the tensor's principal value of largest size. A coupling is the size of eQVzz/h, for the isotope's tabulated quadrupole moment Q (Stone, IAEA, INDC(NDS)-0833, 2021).", "We haven't compared a gradient at Ra with measurement, so the known error doesn't cover it.", "The values leave out spin–orbit coupling.", "The remaining notes are on the crystal's structure and ground state.", "Nearly all the compounds of Ra from which the hull is built are copies of like elements' compounds, so a missing competing phase is likelier than usual.", "The gap in r²SCAN is typically 20 to 30% too narrow, by our tests.", "With spin–orbit coupling a gap in r²SCAN is usually too narrow, so it needn't be nearer the real one than the gap without."], "values": {"sites": {"Na": {"Vzz_1e21_V_per_m2": 0.0}, "Ra": {"Vzz_1e21_V_per_m2": -18.6, "asymmetry": 0.0}, "B": {"Vzz_1e21_V_per_m2": -3.36, "asymmetry": 0.0, "Vzz_axis": "along ⟨100⟩ (towards a neighbouring N)", "isotope": "11B", "quadrupole_coupling_size_MHz": 3.3, "highest_NQR_line_MHz": 1.65}, "N": {"Vzz_1e21_V_per_m2": -0.138, "asymmetry": 0.0, "isotope": "14N", "quadrupole_coupling_size_MHz": 0.068, "highest_NQR_line_MHz": 0.051}}}, "structure": {"cell": {"a": 8.112}, "sites": [["Na", "2a", 0, 0, 0], ["Ra", "8c", 0.25, 0.25, 0.25], ["B", "6b", 0, 0.5, 0.5], ["N", "12e", 0.3335, 0, 0]], "relaxed_in": "r²SCAN", "starting_structure": "a calculated one, made by putting other elements into a structure from the Materials Project or the Crystallography Open Database, with its cell estimated from like compounds, by learned potentials and a fit to DFT's volumes"}, "ground_state": {"method": "r²SCAN", "program": "dft", "energy_above_hull_meV_per_atom": 0, "magnetic_order": "none"}, "notes_on_the_results": {"notes": ["Among the atoms of B, Vzz lies along 3 different directions.", "By Löwdin's projections, B's p orbital along the axis of Vzz holds 0.81 electrons, and the two across it 0.68 each on average. These counts move charge from anions to cations, so they compare only between sites with like neighbours, and to about 0.03 electron. In our tests an imbalance of under 0.2 electron followed the gradient poorly."]}, "run_times": {"this_property": ["r²SCAN single point with electric field gradients (14 atoms, 6×6×6 k-mesh): 6 s on 4 vCPUs (AMD EPYC).", "r²SCAN single point (14 atoms, 6×6×6 k-mesh): 10 s on 4 vCPUs (AMD EPYC).", "Together these used 64 vCPU-seconds."]}}